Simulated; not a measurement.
{"series": "Films of melt-quenched TaN between two crystals of Ru(0001)", "what_changes": "the film's thickness", "about": "These values are gathered from the members' own records, and the series may have further members that aren't given here. A pair of members is compared in the methods that have both. The methods disagree on it if two put it in opposite orders, each by more than any stated margin, and it's otherwise too close to tell if one is within that margin. Signs are counted likewise. A percentage is null where the mean size is within the margin. Agreement between methods doesn't show that they're right.", "quantities": [{"quantity": "the specific resistance at 300 K, in fΩ m²", "methods_and_checks": ["Landauer transmission at zero bias between perfect leads, by plane-wave DFT, with every method on one structure. The value is 1/G − (1/G₁ + 1/G₂)/2, where G₁ and G₂ are the ballistic conductances of the two leads alone. Each quenched film is another random sample. In our first ten, a film's three samples spanned a median 19% in resistance, and 5% (but up to 42%) in rigid work. So a difference of that size between members may be chance, however well the methods agree on it. This method missed its lab check. On sharp joins of 27 pairs of elemental metals, the main method differed from the resistances measured in cold, mostly sputtered multilayers by a factor of 1.8 on average, with 16 too high, and several off by over threefold. A magnet counted by a quarter of the sum of its two spins' resistances. Without the 4 pairs that mix most in those samples the mean factor was 1.6. Where two pairs' measurements differ by over 75%, it ordered them rightly 83% of the time. Through a layer of h-BN it was many orders of magnitude under the one measurement, whose transferred sheet may not have been in clean contact. We found no usable measurement for a conducting liner, a residue or a compound's join."], "members": [{"member": "about 5 Å of melt-quenched TaN", "note": "The film is disordered, apart from any layering: in its most ordered slice of 16 heavy atoms, the strongest Bragg peak off the normal has 0.73 of a lattice's amplitude, against 0.59 for random places. Of its 16 N atoms, the lower lead bonds to 2 and the upper to 2. Other samples, in r²SCAN: 2.61 (0.39 J/m² higher) and 2.56 (0.56 J/m² higher).", "r²SCAN": 2.57, "PBEsol": 2.35, "LAK": 2.77}, {"member": "about 10 Å of melt-quenched TaN", "note": "The film is disordered, apart from any layering: in its most ordered slice of 16 heavy atoms, the strongest Bragg peak off the normal has 0.79 of a lattice's amplitude, against 0.69 for random places. Of its 32 N atoms, the lower lead bonds to 3 and the upper to none. Other samples, in r²SCAN: 4.44 (0.20 J/m² higher) and 5.32 (0.30 J/m² higher).", "r²SCAN": 4.86, "PBEsol": 4.38, "LAK": 5.33}, {"member": "about 15 Å of melt-quenched TaN", "note": "The film is disordered, apart from any layering: in its most ordered slice of 16 heavy atoms, the strongest Bragg peak off the normal has 0.83 of a lattice's amplitude, against 0.73 for random places. Of its 48 N atoms, the lower lead bonds to 5 and the upper to 1. Other samples, in r²SCAN: 6.72 (0.11 J/m² higher) and 5.8 (0.22 J/m² higher).", "r²SCAN": 8.17, "PBEsol": 6.87, "LAK": 9.29}, {"member": "about 20 Å of melt-quenched TaN", "note": "The film is disordered, apart from any layering: in its most ordered slice of 16 heavy atoms, the strongest Bragg peak off the normal has 0.76 of a lattice's amplitude, against 0.74 for random places. Of its 63 N atoms, the lower lead bonds to 3 and the upper to 3. Other samples, in r²SCAN: 8.62 (0.22 J/m² higher) and 9.37 (0.24 J/m² higher).", "r²SCAN": 6.82, "PBEsol": 6.38, "LAK": 7.05}], "agreement": {"margin": 0.02, "all methods": {"on_each_member's_sign": {"agree": 4, "disagree": 0}, "on_each_pair's_order": {"agree": 6, "disagree": 0}}, "PBEsol against r²SCAN": {"on_each_member's_sign": {"agree": 4, "disagree": 0}, "on_each_pair's_order": {"agree": 6, "disagree": 0}, "mean_difference": -0.61, "mean_absolute_difference_as_percent_of_the_mean_size": 10.9, "mean_absolute_difference_in_changes_between_members_as_percent_of_their_mean_size": 17.5}, "LAK against r²SCAN": {"on_each_member's_sign": {"agree": 4, "disagree": 0}, "on_each_pair's_order": {"agree": 6, "disagree": 0}, "mean_difference": 0.505, "mean_absolute_difference_as_percent_of_the_mean_size": 9.0, "mean_absolute_difference_in_changes_between_members_as_percent_of_their_mean_size": 16.0}}}, {"quantity": "the least rigid work of separation that was found, in J/m²", "methods_and_checks": ["Plane-wave DFT, at 0 K, with the other methods as single points. Each quenched film is another random sample. In our first ten, a film's three samples spanned a median 19% in resistance, and 5% (but up to 42%) in rigid work. So a difference of that size between members may be chance, however well the methods agree on it. The stack is parted at the weakest rigid cut that was found, which may run through the film, along one of its faces or just inside a lead. The rigid work of separation leaves each half's atoms as they were. Works of adhesion missed our lab check, on 12 similar pairs, nearly all with Cu. Clean cells at 0 K differed from the measurements, most of which were made hot, by 99% of their size on average (10 too high)."], "members": [{"member": "about 5 Å of melt-quenched TaN", "note": "The film is disordered, apart from any layering: in its most ordered slice of 16 heavy atoms, the strongest Bragg peak off the normal has 0.73 of a lattice's amplitude, against 0.59 for random places. Of its 16 N atoms, the lower lead bonds to 2 and the upper to 2. The cut leaves 8 N + 8 Ta of the film below it and 8 N + 8 Ta above. Other samples, in r²SCAN: 4.11 and 4.80.", "r²SCAN": 4.33, "PBEsol": 4.47, "RPBE": 3.39}, {"member": "about 10 Å of melt-quenched TaN", "note": "The film is disordered, apart from any layering: in its most ordered slice of 16 heavy atoms, the strongest Bragg peak off the normal has 0.79 of a lattice's amplitude, against 0.69 for random places. Of its 32 N atoms, the lower lead bonds to 3 and the upper to none. The cut leaves 1 N of the film below it and 32 Ta + 31 N above. Other samples, in r²SCAN: 4.65 and 4.63.", "r²SCAN": 4.64, "PBEsol": 4.86, "RPBE": 3.83}, {"member": "about 15 Å of melt-quenched TaN", "note": "The film is disordered, apart from any layering: in its most ordered slice of 16 heavy atoms, the strongest Bragg peak off the normal has 0.83 of a lattice's amplitude, against 0.73 for random places. Of its 48 N atoms, the lower lead bonds to 5 and the upper to 1. The cut parts the whole film cleanly from the lower lead. Other samples, in r²SCAN: 4.37 and 4.66.", "r²SCAN": 4.17, "PBEsol": 4.42, "RPBE": 3.37}, {"member": "about 20 Å of melt-quenched TaN", "note": "The film is disordered, apart from any layering: in its most ordered slice of 16 heavy atoms, the strongest Bragg peak off the normal has 0.76 of a lattice's amplitude, against 0.74 for random places. Of its 63 N atoms, the lower lead bonds to 3 and the upper to 3. The cut leaves 55 N + 54 Ta of the film below it and 9 Ta + 8 N above. Other samples, in r²SCAN: 4.16 and 4.17.", "r²SCAN": 4.08, "PBEsol": 4.27, "RPBE": 3.29}], "agreement": {"margin": 0.05, "all methods": {"on_each_member's_sign": {"agree": 4, "disagree": 0}, "on_each_pair's_order": {"agree": 5, "disagree": 0, "too_close_to_tell": 1}}, "PBEsol against r²SCAN": {"on_each_member's_sign": {"agree": 4, "disagree": 0}, "on_each_pair's_order": {"agree": 5, "disagree": 0, "too_close_to_tell": 1}, "mean_difference": 0.2, "mean_absolute_difference_as_percent_of_the_mean_size": 4.6, "mean_absolute_difference_in_changes_between_members_as_percent_of_their_mean_size": 19.6}, "RPBE against r²SCAN": {"on_each_member's_sign": {"agree": 4, "disagree": 0}, "on_each_pair's_order": {"agree": 5, "disagree": 0, "too_close_to_tell": 1}, "mean_difference": -0.835, "mean_absolute_difference_as_percent_of_the_mean_size": 19.4, "mean_absolute_difference_in_changes_between_members_as_percent_of_their_mean_size": 25.0}}}]}